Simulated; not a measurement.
{"formula": "NH4VO3", "space_group": "Pbcm", "property": "refractive index and optical absorption", "method": {"name": "r²SCAN+rVV10 by independent particles, moved to HSE06's gap, without excitons, local fields, phonons or spin–orbit coupling", "program": "dft", "known_error": "In our tests on 54 crystals with direct gaps over 1.2 eV, it missed the refractive index measured below the gap by 3% on average, while Abbe numbers were about a quarter too high, and absorption near the edge was often only half the measured."}, "notes": ["Local fields would lower the index and the absorption most for light polarised perpendicular to its chains.", "The onsets share the error of HSE06's gap. In our tests on 35 oxides of early transition metals to which it gave over 4 eV, HSE06's gap was always wider than the measured one, mostly an edge of absorption, by 1.0 eV on average.", "Coordinates of k are in the reciprocal axes of the conventional cell.", "The remaining notes are on the crystal's structure and ground state.", "In our tests on thirteen oxides of pentavalent V, the gap in r²SCAN was from 13% narrower than the measured one to 30% wider, and more often wider."], "values": {"refractive_index_at_long_wavelengths": 1.89, "electronic_permittivity": 3.56, "refractive_index_at_589_nm": 1.93, "refractive_index_at_589_nm_by_polarisation": {"along a": 1.98, "along b": 1.98, "along c": 1.84}, "birefringence_at_long_wavelengths": 0.143, "birefringence_at_589_nm": 0.148, "abbe_number": 26, "onset_of_direct_absorption_at_1_per_μm_eV": 4.81, "onset_above_band_gap_eV": 0.11, "onset_of_direct_absorption_at_10_per_μm_eV": 4.93, "direct_absorption_at_589_nm_per_μm": 0, "efficiency_of_an_ideal_solar_cell_0.5_μm_thick_by_direct_absorption_percent": 0.0}, "measured": ["Measured: refractive index 1.925 (powder, at 589 nm, greatest principal value, grain immersion in white light).", "Measured: refractive index 1.9 (powder, at 589 nm, middle principal value, grain immersion in white light).", "Measured: refractive index 1.768 (at 589 nm, least principal value).", "Measured: refractive index 1.927 (at 589 nm, middle principal value).", "Measured: refractive index 1.828 (powder, at 589 nm, least principal value, grain immersion in white light).", "Measured: refractive index 1.9 (at 589 nm, middle principal value)."], "structure": {"cell": {"a": 4.764, "b": 11.743, "c": 5.77}, "sites": [["N", "4d", 0.0616, 0.0853, 0.25], ["H", "4d", 0.1108, 0.5309, 0.25], ["H", "4d", 0.2495, 0.0399, 0.25], ["H", "8e", 0.0558, 0.1367, 0.1067], ["V", "4d", 0.4572, 0.8263, 0.25], ["O", "4c", 0.423, 0.25, 0], ["O", "4d", 0.1147, 0.8291, 0.25], ["O", "4d", 0.4319, 0.4599, 0.25]], "relaxed_in": "r²SCAN+rVV10", "starting_structure": "a calculated one from the Materials Project"}, "ground_state": {"method": "r²SCAN+rVV10", "program": "dft", "energy_above_hull_meV_per_atom": 0, "magnetic_order": "none"}, "notes_on_the_results": {"notes": ["Every transition is moved up by 1.23 eV, which makes the least direct gap 4.78 eV, as in HSE06. The band gap in HSE06 is 4.70 eV, and without phonons nothing is absorbed between the two.", "The transition across r²SCAN+rVV10's least direct gap, at a point near k = (0.5, 0, 0.26), is forbidden or nearly so: its Kane energy 2|p|²/m is under 0.01 eV. The first transition at that point whose mean Kane energy is 1 eV or more lies 1.33 eV higher.", "Some polarisation reaches 1 per μm at 4.79 eV, and at 4.87 eV all of them do, a spread of 0.08 eV. By axis, it is first reached at 4.83 eV along a, 4.79 eV along b and 4.87 eV along c.", "Up to 12 eV, the mean ε₂, smoothed, has 6 peaks, of which the lowest in energy and the most prominent are 2.4 at 5.1 eV, 5.7 at 5.9 eV, 5.1 at 9.2 eV and 3.2 at 10.4 eV."]}, "run_times": {"this_property": ["HSE06 single point with band energies (36 atoms, 18 k-points, bands at 10 k-points): 28 s on 16 vCPUs (AMD EPYC).", "r²SCAN+rVV10 single point with independent-particle optics (36 atoms, 48 k-points, 103 empty bands): 6.9 min on 4 vCPUs (AMD EPYC).", "r²SCAN+rVV10 single point with independent-particle optics (36 atoms, 48 k-points, 1 k-point for the optics, 73 empty bands): 16 s on 16 vCPUs (AMD EPYC).", "Together these used 39 vCPU-minutes."]}}